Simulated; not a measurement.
{"formula": "La12GaSi5", "space_group": "Immm", "property": "orbital make-up of the electronic states", "method": {"name": "r²SCAN, with Löwdin's projections of the states", "program": "our DFT code", "known_error": "In our tests on 61 crystals, our DFT code and VASP agreed within 0.05 eV on a centre and 1 point on a share nine times in ten, but another choice of orbitals often changes a share by 10 to 60% of itself, and typically moves a centre by 0.1 eV, or by 0.3 for an early metal's d and 0.7 for a metal's p."}, "notes": ["Our DFT code projects the states on free atoms' orbitals, made orthogonal by Löwdin's method, and our own script averages over energy, so counts and shares are approximate.", "A shell's centre is the mean energy of the middle 80% of its filled states, over all its element's atoms, and its marks are the means around their 10% and 90% points. Its count includes its share of the bonds, so a formally empty shell has one too.", "Energies are from the Fermi level, and states are counted down to −12 eV, or −17 for La 5d, Ga 4s, Ga 4p and Si 3p. A shell may have gaps between its marks, so its centre is a mean and needn't be a level. Weight in a distant band can pull a mark far out, and the centre too.", "Densities of states are of both spins, and are converged to about 5%, except beside narrow peaks and in dips. Those at the Fermi level are averaged over about 0.1 eV, so beside a steep edge they take in its tail.", "The rest of the states lies in shells that aren't named, such as most elements' outer s, or in no orbital, as between the atoms. Most metals' empty p shells aren't projected on, so their neighbours' counts and shares take in part of that weight.", "The d shell of La is wide enough to take in part of the neighbours' states, so its weight in the filled states and at the Fermi level can be too high.", "The f shell of La is empty in the free atom, so its count is mixed in from other states, and its weight in the filled states and at the Fermi level depends much on the projection."], "structure": {"cell": {"a": 9.924, "b": 10.327, "c": 10.572}, "sites": [["La", "8l", 0, 0.198, 0.2564], ["La", "8m", 0.2874, 0, 0.1766], ["La", "8n", 0.2378, 0.3237, 0], ["Ga", "2a", 0, 0, 0], ["Si", "2c", 0.5, 0.5, 0], ["Si", "4h", 0, 0.38, 0.5], ["Si", "4j", 0.5, 0, 0.3879]], "relaxed_in": "r²SCAN", "starting_structure": "a calculated one from the Alexandria database"}, "values": {"filled_shells": {"La 5d": {"electrons_per_atom": 2.2, "centre_eV": -1.42, "lower_mark_eV": -4.5, "upper_mark_eV": -0.2}, "La 4f": {"electrons_per_atom": 0.1, "centre_eV": -1.14, "lower_mark_eV": -3.4, "upper_mark_eV": -0.2}, "Ga 4s": {"electrons_per_atom": 1.3, "centre_eV": -5.55, "lower_mark_eV": -5.8, "upper_mark_eV": -4.7}, "Ga 4p": {"electrons_per_atom": 2.3, "centre_eV": -1.0, "lower_mark_eV": -2.1, "upper_mark_eV": -0.5}, "Si 3p": {"electrons_per_atom": 2.8, "centre_eV": -2.13, "lower_mark_eV": -3.9, "upper_mark_eV": -0.9}}, "states_at_the_fermi_level_per_eV_per_atom": 0.79, "mean_states_per_eV_per_atom_in_ranges_from_the_fermi_level": {"−1.5 to 0 eV": 0.87, "−0.3 to 0 eV": 0.77, "0 to 0.3 eV": 0.97, "0 to 1.5 eV": 1.27}, "shares_at_the_fermi_level_percent": {"La 5d": 78, "La 4f": 7, "Si 3p": 5, "Ga 4p": 2, "the rest": 8}, "states_at_the_fermi_level_per_eV_per_atom_of_its_element": {"La 5d": 0.92, "La 4f": 0.081, "Ga 4s": 0.012, "Ga 4p": 0.23, "Si 3p": 0.16}}, "ground_state": {"method": "r²SCAN", "program": "our DFT code", "energy_above_hull_meV_per_atom": 38, "magnetic_order": "none"}, "notes_on_the_results": {"notes": ["Within 1.5 eV of the Fermi level the density of states, per eV and atom and averaged over about 0.1 eV, is highest (2.07) at the upper end of that range. Within 1.5 eV of the Fermi level it is lowest (0.71) at −0.30 eV."]}, "run_times": {"this_property": ["Our DFT code, r²SCAN single point with density of states (18 atoms, 5×5×5 k-mesh, 9×9×9 k-mesh for the density of states): 77 s on 16 vCPUs (AMD EPYC)."]}}